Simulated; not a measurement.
{"formula": "Ca2Au2Ga", "space_group": "C2/m", "property": "Bader charges", "method": {"name": "r²SCAN, with Bader's analysis of the density", "program": "our DFT code", "known_error": "In our tests on over 100 crystals, our DFT code's and VASP's mean charges of an element differed by 0.01 e in the median, and by about 0.3 e at most, in perchlorates, where our DFT code's match a calculation with all the electrons."}, "notes": ["Sites are numbered by element in the order of the structure's list, and are given only where an element's atoms differ by 0.05 e or more.", "A Bader charge is not an oxidation state: in a salt it's usually smaller, and in an alloy it also counts how the atoms share the space.", "Our own script averages the atoms' charges, and gives any maximum of the density on a bond between two like atoms of a non-metal or metalloid to those atoms.", "Electrons between the atoms, as in an electride, count as an atom's unless the density has a maximum there.", "The values leave out spin–orbit coupling."], "values": {"mean_charges_e": {"Ca": 1.41, "Au": -1.43, "Ga": 0.03}, "charges_of_unlike_sites_e": {"Au1": -1.28, "Au2": -1.57}, "mean_basin_volumes_Å3": {"Ca": 14.7, "Au": 33.6, "Ga": 19.7}}, "structure": {"cell": {"a": 10.92, "b": 4.429, "c": 10.853, "beta": 117.61}, "sites": [["Ca", "4i", 0.005, 0, 0.3354], ["Ca", "4i", 0.1902, 0, 0.1092], ["Au", "4i", 0.3503, 0, 0.4312], ["Au", "4i", 0.4802, 0, 0.1199], ["Ga", "4i", 0.2823, 0, 0.646]], "relaxed_in": "r²SCAN", "starting_structure": "a calculated one from the Alexandria database"}, "ground_state": {"method": "r²SCAN", "program": "our DFT code", "energy_above_hull_meV_per_atom": 49, "magnetic_order": "none"}, "run_times": {"this_property": ["Our DFT code, r²SCAN single point with Bader charges (10 atoms, 450 k-points): 19 s on 16 vCPUs (AMD EPYC)."]}}